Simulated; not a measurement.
{"formula": "MgAg9Al2", "space_group": "P4/mmm", "property": "Bader charges", "method": {"name": "r²SCAN, with Bader's analysis of the density", "program": "our DFT code", "known_error": "In our tests on over 100 crystals, our DFT code's and VASP's mean charges of an element differed by 0.01 e in the median, and by about 0.3 e at most, in perchlorates, where our DFT code's match a calculation with all the electrons."}, "notes": ["Sites are numbered by element in the order of the structure's list, and are given only where an element's atoms differ by 0.05 e or more.", "A Bader charge is not an oxidation state: in a salt it's usually smaller, and in an alloy it also counts how the atoms share the space.", "Our own script averages the atoms' charges, and gives any maximum of the density on a bond between two like atoms of a non-metal or metalloid to those atoms.", "Electrons between the atoms, as in an electride, count as an atom's unless the density has a maximum there."], "values": {"mean_charges_e": {"Mg": 1.57, "Ag": -0.39, "Al": 0.99}, "charges_of_unlike_sites_e": {"Ag1": -0.55, "Ag2": -0.35, "Ag3": -0.3, "Ag4": -0.43}, "mean_basin_volumes_Å3": {"Mg": 6.2, "Ag": 19.2, "Al": 12.1}}, "structure": {"cell": {"a": 4.092, "c": 12.14}, "sites": [["Mg", "1a", 0, 0, 0], ["Ag", "1c", 0.5, 0.5, 0], ["Ag", "2e", 0, 0.5, 0.5], ["Ag", "2h", 0.5, 0.5, 0.3358], ["Ag", "4i", 0, 0.5, 0.1716], ["Al", "2g", 0, 0, 0.3356]], "relaxed_in": "r²SCAN", "starting_structure": "a calculated one from the Alexandria database"}, "ground_state": {"method": "r²SCAN", "program": "our DFT code", "energy_above_hull_meV_per_atom": 33, "magnetic_order": "none"}, "run_times": {"this_property": ["Our DFT code, r²SCAN single point with Bader charges (12 atoms, 432 k-points): 29 s on 4 vCPUs (Intel Xeon)."]}}